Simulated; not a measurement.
{"series": "on amorphous SiO₂ with 4.1 OH per nm²: MCl₄ binds at O–H and loses Cl as HCl", "what_changes": "the central atom M", "about": "These values are gathered from the members' own records, and the series may have further members that aren't given here. A pair of members is compared in the methods that have both. The methods disagree on it if two put it in opposite orders, each by more than any stated margin, and it's otherwise too close to tell if one is within that margin. Signs are counted likewise. A percentage is null where the mean size is within the margin. Agreement between methods doesn't show that they're right.", "quantities": [{"quantity": "the barrier from the lowest earlier minimum on the surface to the saddle, in eV", "methods_and_checks": [{"for": ["Hf"], "about": "Plane-wave PAW DFT on slabs in the DFT code, with no zero-point terms. A learned potential proposed the structures, r²SCAN+rVV10 converged them, and any other method is a single point on those. This sort of step missed our check against measurements. Against 4 measured apparent activation energies, of silanes with silica's OH and of water with Al–CH₃, with zero-point terms added, r²SCAN+rVV10 was off by 0.27 eV on average (31% of their mean size), and too low in 2. On the same structures the error was 0.26 eV (30%) in HSE06-D3(BJ), 0.28 eV (33%) in rev-vdW-DF2, 0.48 eV (56%) in RPBE. Of 5 differences over 0.3 eV between those cases, r²SCAN+rVV10 had the right sign in 3, and was off by 0.45 eV (55%) on average. One reference was measured in supercritical CO₂, and one is our slope through two measured rates. No barrier of a metal precursor, or on a nitride, was checked. As a rough test of energies, one molecule's ligand exchanges in r²SCAN+rVV10 released this share of a whole cycle's measured heat, which includes the film's condensation: 72% for Al₂O₃. RPBE has no dispersion term, so can put a state that dispersion binds, as it does a large adsorbed molecule, far too high. The methods' agreement is therefore also counted without it."}, {"for": ["Si"], "about": "Plane-wave PAW DFT on slabs in the DFT code, with no zero-point terms. A learned potential proposed the structures, r²SCAN+rVV10 converged them, and any other method is a single point on those. This sort of step missed our check against measurements. Against 4 measured apparent activation energies, of silanes with silica's OH and of water with Al–CH₃, with zero-point terms added, r²SCAN+rVV10 was off by 0.27 eV on average (31% of their mean size), and too low in 2. On the same structures the error was 0.26 eV (30%) in HSE06-D3(BJ), 0.28 eV (33%) in rev-vdW-DF2, 0.48 eV (56%) in RPBE. Of 5 differences over 0.3 eV between those cases, r²SCAN+rVV10 had the right sign in 3, and was off by 0.45 eV (55%) on average. One reference was measured in supercritical CO₂, and one is our slope through two measured rates. No barrier of a metal precursor, or on a nitride, was checked. As a rough test of energies, one molecule's ligand exchanges in r²SCAN+rVV10 released this share of a whole cycle's measured heat, which includes the film's condensation: 72% for Al₂O₃. RPBE has no dispersion term, so can put a state that dispersion binds, as it does a large adsorbed molecule, far too high. The methods' agreement is therefore also counted without it. A value “on a cluster” is a hybrid's on the slab, corrected to the named method on a cluster that is cut from it, and so isn't independent of that hybrid's."}], "members": [{"member": "Hf", "note": "It lies at whichever site of one amorphous patch its own search chose, so a difference from another member can be that of their sites.", "r²SCAN+rVV10": 0.58, "HSE06-D3(BJ)": 0.74, "rev-vdW-DF2": 0.58, "RPBE": 0.56, "ωB97M-V": 0.71}, {"member": "Si", "note": "It lies at whichever site of one amorphous patch its own search chose, so a difference from another member can be that of their sites.", "r²SCAN+rVV10": 1.02, "CCSD(T) on a cluster": 1.17, "HSE06-D3(BJ)": 1.18, "rev-vdW-DF2": 1.07, "RPBE": 1.36, "ωB97M-V": 1.08}], "agreement": {"margin": 0.03, "all methods but RPBE and CCSD(T) on a cluster": {"on_each_member's_sign": {"agree": 2, "disagree": 0}, "on_each_pair's_order": {"agree": 1, "disagree": 0}}, "all methods": {"on_each_member's_sign": {"agree": 2, "disagree": 0}, "on_each_pair's_order": {"agree": 1, "disagree": 0}}, "HSE06-D3(BJ) against r²SCAN+rVV10": {"on_each_member's_sign": {"agree": 2, "disagree": 0}, "on_each_pair's_order": {"agree": 1, "disagree": 0}, "mean_difference": 0.16, "mean_absolute_difference_as_percent_of_the_mean_size": 20.0, "mean_absolute_difference_in_changes_between_members_as_percent_of_their_mean_size": 0.0}, "rev-vdW-DF2 against r²SCAN+rVV10": {"on_each_member's_sign": {"agree": 2, "disagree": 0}, "on_each_pair's_order": {"agree": 1, "disagree": 0}, "mean_difference": 0.025, "mean_absolute_difference_as_percent_of_the_mean_size": 3.1, "mean_absolute_difference_in_changes_between_members_as_percent_of_their_mean_size": 11.4}, "ωB97M-V against r²SCAN+rVV10": {"on_each_member's_sign": {"agree": 2, "disagree": 0}, "on_each_pair's_order": {"agree": 1, "disagree": 0}, "mean_difference": 0.095, "mean_absolute_difference_as_percent_of_the_mean_size": 11.9, "mean_absolute_difference_in_changes_between_members_as_percent_of_their_mean_size": 15.9}, "RPBE against r²SCAN+rVV10": {"on_each_member's_sign": {"agree": 2, "disagree": 0}, "on_each_pair's_order": {"agree": 1, "disagree": 0}, "mean_difference": 0.16, "mean_absolute_difference_as_percent_of_the_mean_size": 22.5, "mean_absolute_difference_in_changes_between_members_as_percent_of_their_mean_size": 81.8}}}, {"quantity": "the largest rise on the whole way from the reactants to the products, any desorption included, in eV", "methods_and_checks": [{"for": ["Hf"], "about": "Plane-wave PAW DFT on slabs in the DFT code, with no zero-point terms. A learned potential proposed the structures, r²SCAN+rVV10 converged them, and any other method is a single point on those. This sort of step missed our check against measurements. Against 4 measured apparent activation energies, of silanes with silica's OH and of water with Al–CH₃, with zero-point terms added, r²SCAN+rVV10 was off by 0.27 eV on average (31% of their mean size), and too low in 2. On the same structures the error was 0.26 eV (30%) in HSE06-D3(BJ), 0.28 eV (33%) in rev-vdW-DF2, 0.48 eV (56%) in RPBE. Of 5 differences over 0.3 eV between those cases, r²SCAN+rVV10 had the right sign in 3, and was off by 0.45 eV (55%) on average. One reference was measured in supercritical CO₂, and one is our slope through two measured rates. No barrier of a metal precursor, or on a nitride, was checked. As a rough test of energies, one molecule's ligand exchanges in r²SCAN+rVV10 released this share of a whole cycle's measured heat, which includes the film's condensation: 72% for Al₂O₃. RPBE has no dispersion term, so can put a state that dispersion binds, as it does a large adsorbed molecule, far too high. The methods' agreement is therefore also counted without it."}, {"for": ["Si"], "about": "Plane-wave PAW DFT on slabs in the DFT code, with no zero-point terms. A learned potential proposed the structures, r²SCAN+rVV10 converged them, and any other method is a single point on those. This sort of step missed our check against measurements. Against 4 measured apparent activation energies, of silanes with silica's OH and of water with Al–CH₃, with zero-point terms added, r²SCAN+rVV10 was off by 0.27 eV on average (31% of their mean size), and too low in 2. On the same structures the error was 0.26 eV (30%) in HSE06-D3(BJ), 0.28 eV (33%) in rev-vdW-DF2, 0.48 eV (56%) in RPBE. Of 5 differences over 0.3 eV between those cases, r²SCAN+rVV10 had the right sign in 3, and was off by 0.45 eV (55%) on average. One reference was measured in supercritical CO₂, and one is our slope through two measured rates. No barrier of a metal precursor, or on a nitride, was checked. As a rough test of energies, one molecule's ligand exchanges in r²SCAN+rVV10 released this share of a whole cycle's measured heat, which includes the film's condensation: 72% for Al₂O₃. RPBE has no dispersion term, so can put a state that dispersion binds, as it does a large adsorbed molecule, far too high. The methods' agreement is therefore also counted without it. A value “on a cluster” is a hybrid's on the slab, corrected to the named method on a cluster that is cut from it, and so isn't independent of that hybrid's."}], "members": [{"member": "Hf", "note": "It lies at whichever site of one amorphous patch its own search chose, so a difference from another member can be that of their sites.", "r²SCAN+rVV10": 0.68, "HSE06-D3(BJ)": 0.76, "rev-vdW-DF2": 0.61, "RPBE": 0.63, "ωB97M-V": 0.71}, {"member": "Si", "note": "It lies at whichever site of one amorphous patch its own search chose, so a difference from another member can be that of their sites.", "r²SCAN+rVV10": 1.02, "CCSD(T) on a cluster": 1.17, "HSE06-D3(BJ)": 1.18, "rev-vdW-DF2": 1.07, "RPBE": 1.61, "ωB97M-V": 1.08}], "agreement": {"margin": 0.03, "all methods but RPBE and CCSD(T) on a cluster": {"on_each_member's_sign": {"agree": 2, "disagree": 0}, "on_each_pair's_order": {"agree": 1, "disagree": 0}}, "all methods": {"on_each_member's_sign": {"agree": 2, "disagree": 0}, "on_each_pair's_order": {"agree": 1, "disagree": 0}}, "HSE06-D3(BJ) against r²SCAN+rVV10": {"on_each_member's_sign": {"agree": 2, "disagree": 0}, "on_each_pair's_order": {"agree": 1, "disagree": 0}, "mean_difference": 0.12, "mean_absolute_difference_as_percent_of_the_mean_size": 14.1, "mean_absolute_difference_in_changes_between_members_as_percent_of_their_mean_size": 23.5}, "rev-vdW-DF2 against r²SCAN+rVV10": {"on_each_member's_sign": {"agree": 2, "disagree": 0}, "on_each_pair's_order": {"agree": 1, "disagree": 0}, "mean_difference": -0.01, "mean_absolute_difference_as_percent_of_the_mean_size": 7.1, "mean_absolute_difference_in_changes_between_members_as_percent_of_their_mean_size": 35.3}, "ωB97M-V against r²SCAN+rVV10": {"on_each_member's_sign": {"agree": 2, "disagree": 0}, "on_each_pair's_order": {"agree": 1, "disagree": 0}, "mean_difference": 0.045, "mean_absolute_difference_as_percent_of_the_mean_size": 5.3, "mean_absolute_difference_in_changes_between_members_as_percent_of_their_mean_size": 8.8}, "RPBE against r²SCAN+rVV10": {"on_each_member's_sign": {"agree": 2, "disagree": 0}, "on_each_pair's_order": {"agree": 1, "disagree": 0}, "mean_difference": 0.27, "mean_absolute_difference_as_percent_of_the_mean_size": 37.6, "mean_absolute_difference_in_changes_between_members_as_percent_of_their_mean_size": 188.2}}}, {"quantity": "the saddle's energy from the gas, in eV", "methods_and_checks": [{"for": ["Hf"], "about": "Plane-wave PAW DFT on slabs in the DFT code, with no zero-point terms. A learned potential proposed the structures, r²SCAN+rVV10 converged them, and any other method is a single point on those. This sort of step missed our check against measurements. Against 4 measured apparent activation energies, of silanes with silica's OH and of water with Al–CH₃, with zero-point terms added, r²SCAN+rVV10 was off by 0.27 eV on average (31% of their mean size), and too low in 2. On the same structures the error was 0.26 eV (30%) in HSE06-D3(BJ), 0.28 eV (33%) in rev-vdW-DF2, 0.48 eV (56%) in RPBE. Of 5 differences over 0.3 eV between those cases, r²SCAN+rVV10 had the right sign in 3, and was off by 0.45 eV (55%) on average. One reference was measured in supercritical CO₂, and one is our slope through two measured rates. No barrier of a metal precursor, or on a nitride, was checked. As a rough test of energies, one molecule's ligand exchanges in r²SCAN+rVV10 released this share of a whole cycle's measured heat, which includes the film's condensation: 72% for Al₂O₃. RPBE has no dispersion term, so can put a state that dispersion binds, as it does a large adsorbed molecule, far too high. The methods' agreement is therefore also counted without it."}, {"for": ["Si"], "about": "Plane-wave PAW DFT on slabs in the DFT code, with no zero-point terms. A learned potential proposed the structures, r²SCAN+rVV10 converged them, and any other method is a single point on those. This sort of step missed our check against measurements. Against 4 measured apparent activation energies, of silanes with silica's OH and of water with Al–CH₃, with zero-point terms added, r²SCAN+rVV10 was off by 0.27 eV on average (31% of their mean size), and too low in 2. On the same structures the error was 0.26 eV (30%) in HSE06-D3(BJ), 0.28 eV (33%) in rev-vdW-DF2, 0.48 eV (56%) in RPBE. Of 5 differences over 0.3 eV between those cases, r²SCAN+rVV10 had the right sign in 3, and was off by 0.45 eV (55%) on average. One reference was measured in supercritical CO₂, and one is our slope through two measured rates. No barrier of a metal precursor, or on a nitride, was checked. As a rough test of energies, one molecule's ligand exchanges in r²SCAN+rVV10 released this share of a whole cycle's measured heat, which includes the film's condensation: 72% for Al₂O₃. RPBE has no dispersion term, so can put a state that dispersion binds, as it does a large adsorbed molecule, far too high. The methods' agreement is therefore also counted without it. A value “on a cluster” is a hybrid's on the slab, corrected to the named method on a cluster that is cut from it, and so isn't independent of that hybrid's."}], "members": [{"member": "Hf", "note": "It lies at whichever site of one amorphous patch its own search chose, so a difference from another member can be that of their sites.", "r²SCAN+rVV10": -0.67, "HSE06-D3(BJ)": -0.61, "rev-vdW-DF2": -0.44, "RPBE": 0.63, "ωB97M-V": -0.61}, {"member": "Si", "note": "It lies at whichever site of one amorphous patch its own search chose, so a difference from another member can be that of their sites.", "r²SCAN+rVV10": 0.41, "CCSD(T) on a cluster": 0.52, "HSE06-D3(BJ)": 0.41, "rev-vdW-DF2": 0.51, "RPBE": 1.61, "ωB97M-V": 0.43}], "agreement": {"margin": 0.03, "all methods but RPBE and CCSD(T) on a cluster": {"on_each_member's_sign": {"agree": 2, "disagree": 0}, "on_each_pair's_order": {"agree": 1, "disagree": 0}}, "all methods": {"on_each_member's_sign": {"agree": 1, "disagree": 1}, "on_each_pair's_order": {"agree": 1, "disagree": 0}}, "HSE06-D3(BJ) against r²SCAN+rVV10": {"on_each_member's_sign": {"agree": 2, "disagree": 0}, "on_each_pair's_order": {"agree": 1, "disagree": 0}, "mean_difference": 0.03, "mean_absolute_difference_as_percent_of_the_mean_size": 5.6, "mean_absolute_difference_in_changes_between_members_as_percent_of_their_mean_size": 5.6}, "rev-vdW-DF2 against r²SCAN+rVV10": {"on_each_member's_sign": {"agree": 2, "disagree": 0}, "on_each_pair's_order": {"agree": 1, "disagree": 0}, "mean_difference": 0.165, "mean_absolute_difference_as_percent_of_the_mean_size": 30.6, "mean_absolute_difference_in_changes_between_members_as_percent_of_their_mean_size": 12.0}, "ωB97M-V against r²SCAN+rVV10": {"on_each_member's_sign": {"agree": 2, "disagree": 0}, "on_each_pair's_order": {"agree": 1, "disagree": 0}, "mean_difference": 0.04, "mean_absolute_difference_as_percent_of_the_mean_size": 7.4, "mean_absolute_difference_in_changes_between_members_as_percent_of_their_mean_size": 3.7}, "RPBE against r²SCAN+rVV10": {"on_each_member's_sign": {"agree": 1, "disagree": 1}, "on_each_pair's_order": {"agree": 1, "disagree": 0}, "mean_difference": 1.25, "mean_absolute_difference_as_percent_of_the_mean_size": 231.5, "mean_absolute_difference_in_changes_between_members_as_percent_of_their_mean_size": 9.3}}}, {"quantity": "the adsorption energy, in eV", "methods_and_checks": [{"for": ["Hf"], "about": "Plane-wave PAW DFT on slabs in the DFT code, with no zero-point terms. A learned potential proposed the structures, r²SCAN+rVV10 converged them, and any other method is a single point on those. This sort of step missed our check against measurements. Against 4 measured apparent activation energies, of silanes with silica's OH and of water with Al–CH₃, with zero-point terms added, r²SCAN+rVV10 was off by 0.27 eV on average (31% of their mean size), and too low in 2. On the same structures the error was 0.26 eV (30%) in HSE06-D3(BJ), 0.28 eV (33%) in rev-vdW-DF2, 0.48 eV (56%) in RPBE. Of 5 differences over 0.3 eV between those cases, r²SCAN+rVV10 had the right sign in 3, and was off by 0.45 eV (55%) on average. One reference was measured in supercritical CO₂, and one is our slope through two measured rates. No barrier of a metal precursor, or on a nitride, was checked. As a rough test of energies, one molecule's ligand exchanges in r²SCAN+rVV10 released this share of a whole cycle's measured heat, which includes the film's condensation: 72% for Al₂O₃. RPBE has no dispersion term, so can put a state that dispersion binds, as it does a large adsorbed molecule, far too high. The methods' agreement is therefore also counted without it."}, {"for": ["Si"], "about": "Plane-wave PAW DFT on slabs in the DFT code, with no zero-point terms. A learned potential proposed the structures, r²SCAN+rVV10 converged them, and any other method is a single point on those. This sort of step missed our check against measurements. Against 4 measured apparent activation energies, of silanes with silica's OH and of water with Al–CH₃, with zero-point terms added, r²SCAN+rVV10 was off by 0.27 eV on average (31% of their mean size), and too low in 2. On the same structures the error was 0.26 eV (30%) in HSE06-D3(BJ), 0.28 eV (33%) in rev-vdW-DF2, 0.48 eV (56%) in RPBE. Of 5 differences over 0.3 eV between those cases, r²SCAN+rVV10 had the right sign in 3, and was off by 0.45 eV (55%) on average. One reference was measured in supercritical CO₂, and one is our slope through two measured rates. No barrier of a metal precursor, or on a nitride, was checked. As a rough test of energies, one molecule's ligand exchanges in r²SCAN+rVV10 released this share of a whole cycle's measured heat, which includes the film's condensation: 72% for Al₂O₃. RPBE has no dispersion term, so can put a state that dispersion binds, as it does a large adsorbed molecule, far too high. The methods' agreement is therefore also counted without it. A value “on a cluster” is a hybrid's on the slab, corrected to the named method on a cluster that is cut from it, and so isn't independent of that hybrid's."}], "members": [{"member": "Hf", "note": "It lies at whichever site of one amorphous patch its own search chose, so a difference from another member can be that of their sites.", "r²SCAN+rVV10": -1.25, "HSE06-D3(BJ)": -1.34, "rev-vdW-DF2": -1.02, "RPBE": 0.07, "ωB97M-V": -1.32}, {"member": "Si", "note": "It lies at whichever site of one amorphous patch its own search chose, so a difference from another member can be that of their sites.", "r²SCAN+rVV10": -0.6, "CCSD(T) on a cluster": -0.65, "HSE06-D3(BJ)": -0.77, "rev-vdW-DF2": -0.56, "RPBE": 0.26, "ωB97M-V": -0.65}], "agreement": {"margin": 0.03, "all methods but RPBE and CCSD(T) on a cluster": {"on_each_member's_sign": {"agree": 2, "disagree": 0}, "on_each_pair's_order": {"agree": 1, "disagree": 0}}, "all methods": {"on_each_member's_sign": {"agree": 0, "disagree": 2}, "on_each_pair's_order": {"agree": 1, "disagree": 0}}, "HSE06-D3(BJ) against r²SCAN+rVV10": {"on_each_member's_sign": {"agree": 2, "disagree": 0}, "on_each_pair's_order": {"agree": 1, "disagree": 0}, "mean_difference": -0.13, "mean_absolute_difference_as_percent_of_the_mean_size": 14.1, "mean_absolute_difference_in_changes_between_members_as_percent_of_their_mean_size": 12.3}, "rev-vdW-DF2 against r²SCAN+rVV10": {"on_each_member's_sign": {"agree": 2, "disagree": 0}, "on_each_pair's_order": {"agree": 1, "disagree": 0}, "mean_difference": 0.135, "mean_absolute_difference_as_percent_of_the_mean_size": 14.6, "mean_absolute_difference_in_changes_between_members_as_percent_of_their_mean_size": 29.2}, "ωB97M-V against r²SCAN+rVV10": {"on_each_member's_sign": {"agree": 2, "disagree": 0}, "on_each_pair's_order": {"agree": 1, "disagree": 0}, "mean_difference": -0.06, "mean_absolute_difference_as_percent_of_the_mean_size": 6.5, "mean_absolute_difference_in_changes_between_members_as_percent_of_their_mean_size": 3.1}, "RPBE against r²SCAN+rVV10": {"on_each_member's_sign": {"agree": 0, "disagree": 2}, "on_each_pair's_order": {"agree": 1, "disagree": 0}, "mean_difference": 1.09, "mean_absolute_difference_as_percent_of_the_mean_size": 117.8, "mean_absolute_difference_in_changes_between_members_as_percent_of_their_mean_size": 70.8}}}, {"quantity": "the reaction energy, in eV", "methods_and_checks": [{"for": ["Hf"], "about": "Plane-wave PAW DFT on slabs in the DFT code, with no zero-point terms. A learned potential proposed the structures, r²SCAN+rVV10 converged them, and any other method is a single point on those. This sort of step missed our check against measurements. Against 4 measured apparent activation energies, of silanes with silica's OH and of water with Al–CH₃, with zero-point terms added, r²SCAN+rVV10 was off by 0.27 eV on average (31% of their mean size), and too low in 2. On the same structures the error was 0.26 eV (30%) in HSE06-D3(BJ), 0.28 eV (33%) in rev-vdW-DF2, 0.48 eV (56%) in RPBE. Of 5 differences over 0.3 eV between those cases, r²SCAN+rVV10 had the right sign in 3, and was off by 0.45 eV (55%) on average. One reference was measured in supercritical CO₂, and one is our slope through two measured rates. No barrier of a metal precursor, or on a nitride, was checked. As a rough test of energies, one molecule's ligand exchanges in r²SCAN+rVV10 released this share of a whole cycle's measured heat, which includes the film's condensation: 72% for Al₂O₃. RPBE has no dispersion term, so can put a state that dispersion binds, as it does a large adsorbed molecule, far too high. The methods' agreement is therefore also counted without it."}, {"for": ["Si"], "about": "Plane-wave PAW DFT on slabs in the DFT code, with no zero-point terms. A learned potential proposed the structures, r²SCAN+rVV10 converged them, and any other method is a single point on those. This sort of step missed our check against measurements. Against 4 measured apparent activation energies, of silanes with silica's OH and of water with Al–CH₃, with zero-point terms added, r²SCAN+rVV10 was off by 0.27 eV on average (31% of their mean size), and too low in 2. On the same structures the error was 0.26 eV (30%) in HSE06-D3(BJ), 0.28 eV (33%) in rev-vdW-DF2, 0.48 eV (56%) in RPBE. Of 5 differences over 0.3 eV between those cases, r²SCAN+rVV10 had the right sign in 3, and was off by 0.45 eV (55%) on average. One reference was measured in supercritical CO₂, and one is our slope through two measured rates. No barrier of a metal precursor, or on a nitride, was checked. As a rough test of energies, one molecule's ligand exchanges in r²SCAN+rVV10 released this share of a whole cycle's measured heat, which includes the film's condensation: 72% for Al₂O₃. RPBE has no dispersion term, so can put a state that dispersion binds, as it does a large adsorbed molecule, far too high. The methods' agreement is therefore also counted without it. A value “on a cluster” is a hybrid's on the slab, corrected to the named method on a cluster that is cut from it, and so isn't independent of that hybrid's."}], "members": [{"member": "Hf", "note": "It lies at whichever site of one amorphous patch its own search chose, so a difference from another member can be that of their sites.", "r²SCAN+rVV10": -0.57, "HSE06-D3(BJ)": -0.58, "rev-vdW-DF2": -0.41, "RPBE": 0.23, "ωB97M-V": -0.64}, {"member": "Si", "note": "It lies at whichever site of one amorphous patch its own search chose, so a difference from another member can be that of their sites.", "r²SCAN+rVV10": -0.61, "HSE06-D3(BJ)": -0.71, "rev-vdW-DF2": -0.55, "RPBE": -0.02, "ωB97M-V": -0.66}], "agreement": {"margin": 0.03, "all methods but RPBE": {"on_each_member's_sign": {"agree": 2, "disagree": 0}, "on_each_pair's_order": {"agree": 0, "disagree": 0, "too_close_to_tell": 1}}, "all methods": {"on_each_member's_sign": {"agree": 0, "disagree": 1, "too_close_to_tell": 1}, "on_each_pair's_order": {"agree": 0, "disagree": 0, "too_close_to_tell": 1}}, "HSE06-D3(BJ) against r²SCAN+rVV10": {"on_each_member's_sign": {"agree": 2, "disagree": 0}, "on_each_pair's_order": {"agree": 1, "disagree": 0}, "mean_difference": -0.055, "mean_absolute_difference_as_percent_of_the_mean_size": 9.3, "mean_absolute_difference_in_changes_between_members_as_percent_of_their_mean_size": 225.0}, "rev-vdW-DF2 against r²SCAN+rVV10": {"on_each_member's_sign": {"agree": 2, "disagree": 0}, "on_each_pair's_order": {"agree": 1, "disagree": 0}, "mean_difference": 0.11, "mean_absolute_difference_as_percent_of_the_mean_size": 18.6, "mean_absolute_difference_in_changes_between_members_as_percent_of_their_mean_size": 250.0}, "ωB97M-V against r²SCAN+rVV10": {"on_each_member's_sign": {"agree": 2, "disagree": 0}, "on_each_pair's_order": {"agree": 0, "disagree": 0, "too_close_to_tell": 1}, "mean_difference": -0.06, "mean_absolute_difference_as_percent_of_the_mean_size": 10.2, "mean_absolute_difference_in_changes_between_members_as_percent_of_their_mean_size": 50.0}, "RPBE against r²SCAN+rVV10": {"on_each_member's_sign": {"agree": 0, "disagree": 1, "too_close_to_tell": 1}, "on_each_pair's_order": {"agree": 1, "disagree": 0}, "mean_difference": 0.695, "mean_absolute_difference_as_percent_of_the_mean_size": 117.8, "mean_absolute_difference_in_changes_between_members_as_percent_of_their_mean_size": 525.0}}}]}